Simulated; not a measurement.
{"formula": "FeSn2F6", "space_group": "P2_1/c", "property": "magnetic ordering temperature, exchange couplings and magnons", "method": {"name": "r²SCAN+U (U = 2.5 eV on Fe) fit to collinear orders' energies, with a classical Monte Carlo", "program": "The DFT code and UppASD 6.0.2", "known_error": "On oxides and fluorides with a U it was mostly too low, and came within a quarter of the measured ordering temperature for 7 of 9 in our first test but only 1 of 11 in a second, where it gave 0.1 to 2 times the measured one, and it was far too high for a ferromagnetic iodide."}, "notes": ["These values belong to the calculated collinear order, which may well not be the real one, and another order would have others.", "The couplings are from the energies of collinear orders, with the relaxed crystal held. 17 runs were made, in cells of up to 36 atoms. The k-meshes have 16 to 36 points.", "The Curie–Weiss temperature is much rougher than an ordering temperature, and can have the wrong sign where couplings compete.", "A coupling's neighbours are the number of such pairs that an atom of its first site has, on average.", "With the same couplings, quantum spins S would have mean-field and Curie–Weiss temperatures (S + 1)/S times as large as these classical ones.", "With a U the couplings and magnons may still be too strong. Classical spins order too low, which can hide that in the temperature.", "The values leave out spin–orbit coupling.", "The remaining notes are on the crystal's structure and ground state.", "In our tests on five chlorides and bromides, the gap in r²SCAN with a U was up to 1.5 eV too narrow. We have tested no fluoride, whose gap may be several eV too narrow.", "r²SCAN+U can choose the wrong magnetic order, or give one to a crystal that really has none."], "caution": "Some of these results are doubtful; see the notes after them.", "structure": {"cell": {"a": 5.681, "b": 7.843, "c": 9.237, "beta": 123.97}, "sites": [["Fe", "2a", 0, 0, 0], ["Sn", "4e", 0.2807, 0.1265, 0.7489], ["F", "4e", 0.1945, 0.1158, 0.2443], ["F", "4e", 0.2891, 0.6914, 0.605], ["F", "4e", 0.308, 0.131, 0.9849]], "relaxed_in": "r²SCAN+U (U = 2.5 eV on Fe)", "starting_structure": "a calculated one from the Alexandria database"}, "values": {"neel_temperature_K": 0.5, "mean_field_temperature_K": 0.88, "curie_weiss_temperature_K": -1.5, "model_keeps_the_order": true, "magnon_bandwidth_meV": 0.15, "fastest_magnon_speed_km_per_s": 0.089, "mean_spins_with_what_they_induce_μB": {"Fe": 4.0}, "chief_couplings": [{"pair": "Fe–Fe", "distance_Å": 5.68, "neighbours": 2, "spins": "parallel", "J_meV": -0.04}, {"pair": "Fe–Fe", "distance_Å": 6.06, "neighbours": 4, "spins": "opposed", "J_meV": -0.05}, {"pair": "Fe–Fe", "distance_Å": 6.3, "neighbours": 4, "spins": "opposed", "J_meV": -0.03}, {"pair": "Fe–Fe", "distance_Å": 7.68, "neighbours": 2, "spins": "parallel", "J_meV": 0.0}, {"pair": "Fe–Fe", "distance_Å": 7.84, "neighbours": 2, "spins": "parallel", "J_meV": 0.0}, {"pair": "Fe–Fe", "distance_Å": 9.24, "neighbours": 2, "spins": "parallel", "J_meV": 0.0}]}, "ground_state": {"method": "r²SCAN+U", "program": "dft", "energy_above_hull_meV_per_atom": 35, "magnetic_order": "antiferromagnetic", "kind_of_order_is_decided_in_this_method": false}, "notes_on_the_results": {"notes": ["They are fitted to E = −Σ J e·e over pairs of unit vectors, so a positive J favours parallel spins. There are 6 couplings, out to 9.2 Å, which take in those of longer bonds. The fit misses the energies by 0.00 meV per spin, where those energies span 0.31 meV per spin.", "All of one atom's couplings add up to: Fe +0.23 meV. In such a sum each counts as positive where it favours this order. In the model, parallel spins lie 0.31 meV per spin above this order, with the structure held.", "Cooled in UppASD, the model ends in a spiral or canted state, under 0.01 meV per spin below this order. That gain is only 0.2% of the cooled state's energy. In that state the Fe–Fe pairs at 5.68 Å that are parallel in this order have a mean cosine of +0.77, and the Fe–Fe pairs at 6.30 Å that are opposed in this order have a mean cosine of −0.89. That is so near to this order that it counts as the same.", "The magnons are from linear spin-wave theory without anisotropy. The long waves' speed in the slowest direction couldn't be settled.", "The remaining notes are on the crystal's structure and ground state.", "The magnetic order is undecided, since the lowest states are too close to rank with confidence."]}, "run_times": {"this_property": ["r²SCAN+U single point, 16 runs (spin-polarised): from 12 s (18 atoms, 36 k-points) to 24 s (36 atoms, 18 k-points) on 16 vCPUs, summing to 4.8 min.", "r²SCAN+U single point (18 atoms, 36 k-points, spin-polarised): 27 s on 4 vCPUs (AMD EPYC).", "UppASD, classical Heisenberg Monte Carlo temperature scan with the model's ground state and spin waves (2 spins and 16 couplings per cell, supercells of some thousands of spins): 2.8 min on 16 vCPUs (Intel Xeon).", "Together these used 2.0 vCPU-hours."]}}